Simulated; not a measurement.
{"formula": "KZrS2F", "space_group": "P2_1/m", "property": "electric field gradients and quadrupole couplings", "method": {"name": "r²SCAN", "program": "dft", "known_error": "In our tests on 74 crystals, 83 quadrupole couplings of various elements lay typically 10% from the measured ones, and within 25% four times in five, though small ones can be far off."}, "notes": ["The gradients are for atoms at rest. Vzz is the tensor's principal value of largest size. A coupling is the size of eQVzz/h, for the isotope's tabulated quadrupole moment Q (Stone, IAEA, INDC(NDS)-0833, 2021). A site's number counts its element's sites in the structure's order.", "The remaining notes are on the crystal's structure and ground state.", "The gap in r²SCAN is typically 20 to 30% too narrow, by our tests."], "caution": "Some of these results are doubtful; see the notes after them.", "values": {"sites": {"K": {"Vzz_1e21_V_per_m2": -0.81, "asymmetry": 0.81, "Vzz_axis": "at 46° to its shortest bond (to F)", "isotope": "39K", "quadrupole_coupling_size_MHz": 1.18, "highest_NQR_line_MHz": 0.653}, "Zr": {"Vzz_1e21_V_per_m2": -4.62, "asymmetry": 0.22, "isotope": "91Zr", "quadrupole_coupling_size_MHz": 19.7, "highest_NQR_line_MHz": 5.84}, "S1": {"Vzz_1e21_V_per_m2": -1.16, "asymmetry": 0.07, "isotope": "33S", "quadrupole_coupling_size_MHz": 1.94, "highest_NQR_line_MHz": 0.972}, "S2": {"Vzz_1e21_V_per_m2": -1.42, "asymmetry": 0.73, "isotope": "33S", "quadrupole_coupling_size_MHz": 2.39, "highest_NQR_line_MHz": 1.3}, "F": {"Vzz_1e21_V_per_m2": 3.42, "asymmetry": 0.19}}}, "structure": {"cell": {"a": 7.579, "b": 3.743, "c": 8.626, "beta": 108.04}, "sites": [["K", "2e", 0.202, 0.25, 0.3009], ["Zr", "2e", 0.3254, 0.25, 0.8207], ["S", "2e", 0.6575, 0.25, 0.369], ["S", "2e", 0.6829, 0.25, 0.9664], ["F", "2e", 0.0479, 0.25, 0.758]], "relaxed_in": "r²SCAN", "starting_structure": "a calculated one from the Alexandria database"}, "ground_state": {"method": "r²SCAN", "program": "dft", "energy_above_hull_meV_per_atom": 0, "magnetic_order": "none"}, "notes_on_the_results": {"notes": ["Where the asymmetry is near 1, Vzz's sign and axis say little."]}, "run_times": {"this_property": ["r²SCAN single point with electric field gradients (10 atoms, 168 k-points): 19 s on 4 vCPUs (Intel Xeon)."]}}